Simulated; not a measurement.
{"material": "ZrSSe (Se–Zr–S from the bottom) on ZrSe₂, antiparallel", "series": ["One layer on ZrSe₂, antiparallel, on a common lattice: the upper layer changes", "ZrSSe (Se–Zr–S from the bottom) on one layer, antiparallel, on a common lattice: the lower layer changes"], "method": "Plane-wave PAW DFT in VASP, with static nuclei and a dipole correction, for a free-standing stack. It's relaxed in r²SCAN+rVV10 at 380 eV and 12×12 k-points, and again in each of rev-vdW-DF2, optB86b-vdW and LDA, on that method's own lattice. The layers are strained to one lattice, at which their tensions cancel, so there is no moiré. HSE06-D3(BJ) gives single points on the r²SCAN+rVV10 structures, at 350 eV and 9×9 k-points. Levels are generalised Kohn–Sham ones, on the mesh and the lines of symmetry, or for HSE06 on its mesh and at the main method's edges and valleys. Spin–orbit coupling is left out unless it's named, and starts with spin were tried in r²SCAN+rVV10. Each layer's type of structure is assumed, and it may never have been made in that form. The whole upper layer is shifted along the cell's long diagonal, and at each shift only its mean place in the plane is held. Each stacking keeps its symmetry, which in the hollows is threefold. Barriers and stresses are read from a Fourier series through those energies and slopes. Real bilayers switch by moving their walls, so the barrier gives no coercive field. Where a gap is closed, or so small that the smearing lets charge cross it, those k-points are too few. So unless a doubt says otherwise, the levels there, and any step and moved electrons, are from single points with 30×30 k-points and a smearing of 0.01 eV. Two hollows whose steps are subtracted share those settings. A stacking's energy is also from those points if both it and the first hollow have one. The structures, modes, binding energies, sliding curves and barriers keep the usual settings. The FFT grids are set by hand, so that compared runs share them, and VASP warns wherever one is under its accurate size.", "definitions": "In the eclipsed stacking the facing anions lie over each other, and the hollow ones are a third and two thirds of the cell's long diagonal from it. A stacking's letters are its planes' sites from the bottom, with capitals for the anions and a space between layers. Two layers are parallel if the sites run the same way from the first plane of each to its second. The binding energy is against the layers alone on the same lattice, per area of one interface, and a spacing is between the facing planes of atoms. The potential's step is the electrostatic potential in the vacuum above less that below, and so is positive where the dipole points up. An electron's vacuum level is that much higher below than above. The polarisation is the dipole per area, which is ε₀ times the step. The moved electrons are those that cross the middle of a gap as the layers are put together.", "known_errors": ["Against measurements, r²SCAN+rVV10's mean absolute error, as a share of their mean, is 16% for the steps of BN's and four dichalcogenides' parallel stacks of 2 to 6 layers (chiefly Wang et al., arXiv:2108.07659, and Cao et al., arXiv:2407.20303; 14 values, mostly too low; 18% in changes between like cases, with 13 of 16 the right way; mark met); 2.8% for a BN bilayer's steps up to 1.7 GPa (arXiv:2609.30491; 5 values, mostly too high; 13% in changes between like cases, with 10 of 10 the right way; mark met); 6% for the splittings at K between the layers of WSe₂ (2 values; 36% in changes between like cases, with 1 of 1 the right way; mark met); 7% for bilayers' shear modes (10 values, mostly too low; 29% in changes between like cases, with 4 of 4 the right way; mark met); 6% for their breathing modes (7 values, mostly too low; 48% in changes between like cases, with 5 of 5 the right way; mark met); 51% for a shear wall's width in WS₂ (Weston et al., arXiv:1911.12664, who don't define it; 1 value, too high; mark missed); 0.3% for hexagonal layers' lattice constants, against their bulk crystals' (11 values, mostly too high; 2.2% in changes between like cases, with 53 of 53 the right way; mark met); 1.6% for the distances between layers' middles, against their bulk crystals' (13 values, mostly too high; 3.4% in changes between like cases, with 67 of 67 the right way; mark met). The marks are our own, and were set beforehand.", "Barriers and binding energies weren't checked against measurements. In an early sample of these bilayers, the bridge's energy differs from the RPA's by 6% (40 cases, and 30% at worst) in r²SCAN+rVV10, and by 77% (40 cases, mostly above, and 124% at worst) in HSE06-D3(BJ). Neither the RPA nor HSE06-D3(BJ) has its own spacings, on which that energy depends steeply.", "The LDA has no long-range dispersion. Its binding energies in an early sample of bilayers differ from r²SCAN+rVV10's by 34% (144 cases, mostly below, and 50% at worst).", "In an early sample, Quantum ESPRESSO differs from VASP by 7% (47 cases, mostly below, and at worst −9.9 against +1.9 mV) in the step, and 11% (56 cases, mostly below, and 18% at worst) in the bridge's energy. Each such percentage is the sum of the differences' sizes over the sum of the values'. A later case can differ by more than the sample's worst.", "A Janus layer's own step differs between the codes through Quantum ESPRESSO's potentials, which were made for PBE. In one MoSSe layer its step is 11% under VASP's with PseudoDojo's and 5% over with SG15's, while harder potentials move VASP's by under 2%.", "Band edges and gaps weren't checked against measurements. These methods' gaps, HSE06's included, are usually under a free layer's quasiparticle gap."], "doubts": ["Some of these results are doubtful; see the notes after them."], "layers_from_the_bottom": [{"layer": "ZrSe₂", "structure": "octahedral (T)", "r²SCAN+rVV10": {"own_lattice_constant_A": 3.791, "strain_percent": -0.8, "size_of_its_own_step_V": 0.0}}, {"layer": "ZrSSe (Se–Zr–S from the bottom)", "structure": "octahedral (T)", "r²SCAN+rVV10": {"own_lattice_constant_A": 3.733, "strain_percent": 0.75, "size_of_its_own_step_V": 0.086}}], "symmetry": "The two hollow stackings aren't related by symmetry, so they can differ in energy, and their dipoles needn't be opposite.", "lattice_constant_A": {"r²SCAN+rVV10": 3.761, "rev-vdW-DF2": 3.74, "optB86b-vdW": 3.735, "LDA": 3.682}, "binding_energy_in_the_lower_hollow_meV_per_A2": {"r²SCAN+rVV10": 16.63, "LDA": 12.72}, "stackings": {"first hollow": {"sites": "AbC AcB", "spacing_A": {"r²SCAN+rVV10": 3.161, "rev-vdW-DF2": 3.06, "optB86b-vdW": 3.065, "LDA": 2.916}, "potential's_step_mV": {"r²SCAN+rVV10": 148.0, "rev-vdW-DF2": 140.2, "optB86b-vdW": 132.8, "LDA": 191.2, "HSE06-D3(BJ)": 134.8}, "upward_force_left_on_the_upper_layer_eV_per_A_per_cell": {"HSE06-D3(BJ)": -0.13}, "electrons_moved_up_1e12_per_cm2": {"r²SCAN+rVV10": [-1.39]}, "shear_mode_of_rigid_layers_per_cm": {"r²SCAN+rVV10": 14.5, "optB86b-vdW": 14.9, "LDA": 15.3}, "breathing_mode_of_rigid_layers_per_cm": {"r²SCAN+rVV10": 32.6, "rev-vdW-DF2": 34.2, "optB86b-vdW": 33.9, "LDA": 37.0}, "gap_eV": {"r²SCAN+rVV10": 0.69, "LDA": 0.069, "HSE06": 1.07}, "valence_and_conduction_edges_against_the_vacuum_above_eV": {"r²SCAN+rVV10": [-5.785, -5.095], "LDA": [-5.426, -5.357], "HSE06": [-5.984, -4.914]}, "their_places": {"r²SCAN+rVV10": ["Γ, with 99% and 1% on the layers from the bottom", "M, with 0% and 100% on the layers from the bottom"], "rev-vdW-DF2 with spin–orbit coupling": ["Γ, with 99% and 1% on the layers from the bottom", "M, with 0% and 100% on the layers from the bottom"], "HSE06": ["Γ, with 99% and 1% on the layers from the bottom", "M, with 7% and 93% on the layers from the bottom"]}}, "second hollow": {"sites": "AbC BaC", "energy_over_the_first_hollow_meV_per_cell": {"r²SCAN+rVV10": 1.6, "LDA": 3.69, "HSE06-D3(BJ)": 2.21}, "spacing_A": {"r²SCAN+rVV10": 3.168, "rev-vdW-DF2": 3.071, "optB86b-vdW": 3.078, "LDA": 2.929}, "potential's_step_mV": {"r²SCAN+rVV10": 10.5, "rev-vdW-DF2": -45.3, "optB86b-vdW": -50.5, "LDA": -59.9, "HSE06-D3(BJ)": 14.6}, "upward_force_left_on_the_upper_layer_eV_per_A_per_cell": {"HSE06-D3(BJ)": -0.13}, "electrons_moved_up_1e12_per_cm2": {"r²SCAN+rVV10": [1.85]}, "shear_mode_of_rigid_layers_per_cm": {"r²SCAN+rVV10": 14.1, "optB86b-vdW": 14.3, "LDA": 14.4}, "breathing_mode_of_rigid_layers_per_cm": {"r²SCAN+rVV10": 32.4, "rev-vdW-DF2": 33.8, "optB86b-vdW": 33.5, "LDA": 36.4}, "gap_eV": {"r²SCAN+rVV10": 0.727, "LDA": 0.136, "HSE06": 1.077}, "valence_and_conduction_edges_against_the_vacuum_above_eV": {"r²SCAN+rVV10": [-5.908, -5.18], "LDA": [-5.645, -5.509], "HSE06": [-6.091, -5.014]}, "their_places": {"r²SCAN+rVV10": ["Γ, with 99% and 1% on the layers from the bottom", "M, with 99% and 1% on the layers from the bottom"], "rev-vdW-DF2 with spin–orbit coupling": ["Γ, with 98% and 2% on the layers from the bottom", "M, with 99% and 1% on the layers from the bottom"], "HSE06": ["Γ, with 99% and 1% on the layers from the bottom", "M, with 98% and 2% on the layers from the bottom"]}}, "bridge": {"sites": "midway between the hollows", "energy_over_the_first_hollow_meV_per_cell": {"r²SCAN+rVV10": 13.92, "LDA": 14.87, "HSE06-D3(BJ)": 23.14}, "spacing_A": {"r²SCAN+rVV10": 3.253, "LDA": 3.007}, "potential's_step_mV": {"r²SCAN+rVV10": 82.6, "LDA": 72.6, "HSE06-D3(BJ)": 77.4}, "upward_force_left_on_the_upper_layer_eV_per_A_per_cell": {"HSE06-D3(BJ)": -0.126}}, "eclipsed": {"sites": "AbC CbA", "energy_over_the_first_hollow_meV_per_cell": {"r²SCAN+rVV10": 70.13, "LDA": 64.7, "HSE06-D3(BJ)": 117.21}, "spacing_A": {"r²SCAN+rVV10": 3.701, "rev-vdW-DF2": 3.584, "optB86b-vdW": 3.586, "LDA": 3.449}, "potential's_step_mV": {"r²SCAN+rVV10": 94.5, "rev-vdW-DF2": 72.5, "optB86b-vdW": 65.4, "LDA": 99.9, "HSE06-D3(BJ)": 87.6}, "upward_force_left_on_the_upper_layer_eV_per_A_per_cell": {"HSE06-D3(BJ)": -0.11}}}, "sliding_between_the_hollows": {"change_in_the_step_from_the_first_to_the_second_mV": {"r²SCAN+rVV10": -137.5, "rev-vdW-DF2": -185.5, "optB86b-vdW": -183.3, "LDA": -251.1, "HSE06-D3(BJ)": -120.2}, "half_the_change_in_polarisation_pC_per_m": {"r²SCAN+rVV10": 0.609, "rev-vdW-DF2": 0.821, "optB86b-vdW": 0.811, "LDA": 1.112, "HSE06-D3(BJ)": 0.532}, "methods_agree_on_that_change's_sign": "yes", "methods_agree_on_the_lower_hollow": "yes", "barrier_from_the_lower_hollow_meV_per_cell": {"r²SCAN+rVV10": 13.93, "LDA": 14.93}, "barrier_from_the_lower_hollow_meV_per_A2": {"r²SCAN+rVV10": 1.137, "LDA": 1.271}, "barrier_from_the_higher_hollow_meV_per_cell": {"r²SCAN+rVV10": 12.32, "LDA": 11.22}, "largest_shear_stress_out_of_the_lower_hollow_MPa": {"r²SCAN+rVV10": 258.0, "LDA": 290.0}}, "r²SCAN+rVV10_along_the_long_diagonal": {"shift_from_the_eclipsed_stacking_A": [0.0, 1.086, 2.172, 2.714, 3.257, 3.8, 4.343, 5.429], "energy_meV_per_cell": [70.13, 42.47, 0.0, 7.71, 13.92, 8.77, 1.6, 42.77], "spacing_A": [3.701, 3.458, 3.161, 3.211, 3.253, 3.217, 3.168, 3.46], "potential's_step_mV": [94.5, 103.7, 148.0, 127.9, 82.6, 34.5, 10.5, 73.4]}, "r²SCAN+rVV10_structure_in_the_first_hollow": {"cell_A": [[3.2573, -1.8806, 0.0], [3.2573, 1.8806, 0.0], [0.0, 0.0, 24.0]], "fractional_positions": {"Se": "0.0000 0.0000 0.3061; 0.6667 0.6667 0.4379; 0.0000 0.0000 0.5696", "Zr": "0.3333 0.3333 0.3720; 0.6667 0.6667 0.6367", "S": "0.3333 0.3333 0.6939"}}, "notes_on_the_results": {"doubts": ["In rev-vdW-DF2 with spin–orbit coupling and LDA the gap in the first hollow is under 0.15 eV, or closed (bands that overlap can show as a negative gap, or as a small positive one). So small a gap is rough, since the k-mesh and the smearing can move it by a few hundredths of an eV or more.", "In rev-vdW-DF2 with spin–orbit coupling and LDA the gap in the second hollow is under 0.15 eV, or closed (bands that overlap can show as a negative gap, or as a small positive one). So small a gap is rough, since the k-mesh and the smearing can move it by a few hundredths of an eV or more."]}, "run_times": ["r²SCAN+rVV10 relaxation in VASP, 15 runs (3 to 6 atoms): 46 to 409 s each on 8 vCPUs (AMD EPYC, Intel Xeon).", "r²SCAN+rVV10 relaxation in VASP, 6 runs (6 atoms): 245 to 998 s each on 16 vCPUs (AMD EPYC).", "r²SCAN+rVV10 single point and bands in VASP, 2 runs (6 atoms): 154 to 210 s each on 16 vCPUs (AMD EPYC, Intel Xeon).", "r²SCAN+rVV10 single points in VASP, 2 runs (6 atoms): 391 to 472 s each on 8 vCPUs (AMD EPYC).", "rev-vdW-DF2 relaxation in VASP, 18 runs (3 to 6 atoms): 30 to 724 s each on 8 vCPUs (AMD EPYC, Intel Xeon).", "rev-vdW-DF2 single point and bands in VASP, 2 runs (6 atoms): 130 to 192 s each on 8 vCPUs (AMD EPYC).", "rev-vdW-DF2 single point and bands with spin–orbit coupling in VASP, 2 runs (6 atoms): 359 to 582 s each on 16 vCPUs (AMD EPYC).", "rev-vdW-DF2 single points in VASP, 2 runs (6 atoms): 226 to 249 s each on 8 vCPUs (AMD EPYC).", "optB86b-vdW relaxation in VASP, 18 runs (3 to 6 atoms): 25 to 607 s each on 8 vCPUs (AMD EPYC, Intel Xeon).", "optB86b-vdW single point and bands in VASP, 2 runs (6 atoms): 74 to 110 s each on 8 vCPUs (AMD EPYC).", "optB86b-vdW single points in VASP, 2 runs (6 atoms): 235 to 260 s each on 8 vCPUs (Intel Xeon).", "LDA relaxation in VASP, 18 runs (3 to 6 atoms): 21 to 1,209 s each on 8 vCPUs (AMD EPYC, Intel Xeon).", "LDA single points in VASP (6 atoms): 59 s on 16 vCPUs (AMD EPYC).", "LDA single point and bands in VASP, 2 runs (6 atoms): 105 to 137 s each on 8 vCPUs (AMD EPYC, Intel Xeon).", "LDA single point and bands in VASP, 2 runs (6 atoms): 45 to 105 s each on 32 vCPUs (AMD EPYC, Intel Xeon).", "LDA single points in VASP, 2 runs (6 atoms): 218 to 229 s each on 8 vCPUs (AMD EPYC).", "HSE06-D3(BJ) single point in VASP, 4 runs (6 atoms): 832 to 2,314 s each on 32 vCPUs (AMD EPYC).", "r²SCAN+rVV10 single points with spin in VASP, 2 runs (6 atoms): 376 to 539 s each on 8 vCPUs (AMD EPYC).", "r²SCAN+rVV10 single points of the layers, together and alone, in VASP, 2 runs (6 atoms): 171 to 221 s each on 8 vCPUs (AMD EPYC, Intel Xeon)."]}